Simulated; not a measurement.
{"formula": "ScGa2Ge", "space_group": "P4/mmm", "property": "relaxed structure and formation energy", "method": {"name": "r²SCAN", "program": "dft", "known_error": "On alloys and other crystals with few anions or none in our tests, it missed measured formation enthalpies by 0.05 eV per atom and volumes by 1.5% on average. Its competing phases and elements may have used any of our builds. Put on one zero, their energies agreed within 0.13 meV per atom in nine of ten, but about one magnetic run in fifty ended in another state."}, "notes": ["A learned potential took the relaxation's first steps, and DFT finished it. No distortion of lower symmetry was looked for, except any that an order of spins or orbitals brings, so the crystal may be unstable against one.", "The hull is built from a list of measured and predicted phases of these elements, in the same method. Most of those were relaxed by a learned potential and then loosely by DFT, which in a few left the potential's cell as it was.", "In our tests the cohesive energies of 22 transition metals missed by 0.4 eV per atom on average, and a compound carries its elements' errors in proportion.", "The states at the Fermi level are averaged over about 0.1 eV.", "The formation energy is relative to hcp Sc (ferromagnetic in r²SCAN, unlike the real metal; the moments lower that metal by about 40 meV per Sc atom), α-Ga and diamond Ge.", "Our list of phases has no other structure of this formula, so none was compared."], "structure": {"cell": {"a": 4.002, "c": 4.333}, "sites": [["Sc", "1a", 0, 0, 0], ["Ga", "2e", 0, 0.5, 0.5], ["Ge", "1c", 0.5, 0.5, 0]], "relaxed_in": "r²SCAN", "before_relaxation": {"source": "a calculated one from the Alexandria database", "space_group": "P4/mmm", "cell": {"a": 4.043, "c": 4.352}, "sites": [["Sc", "1a", 0, 0, 0], ["Ga", "2e", 0, 0.5, 0.5], ["Ge", "1c", 0.5, 0.5, 0]]}}, "values": {"formation_energy_eV_per_atom": -0.43, "energy_above_hull_meV_per_atom": 61, "cohesive_energy_eV_per_atom": 3.83, "band_gap_eV": 0.0, "states_at_fermi_level_per_eV_per_atom": 0.36, "unenhanced_sommerfeld_coefficient_mJ_per_K2_per_mol_of_atoms": 0.84, "density_g_per_cm3": 6.15, "volume_Å3_per_atom": 17.35, "magnetic_order": "none", "dimensions_of_bonding": 3, "is_polar": false, "nearest_neighbours_Å": {"Ga–Ga": 2.83, "Sc–Ge": 2.83}, "neighbours": {"Sc": "4 Ge at 2.83 Å and 8 Ga at 2.95 Å [cuboctahedron]", "Ga": "4 Ga at 2.83 Å, 4 Sc at 2.95 Å and 4 Ge at 2.95 Å [cuboctahedron]", "Ge": "4 Sc at 2.83 Å and 8 Ga at 2.95 Å [cuboctahedron]"}, "lowest_mixture_of_other_formulas": [{"formula": "ScGa3", "space_group": "Pm-3m", "share_of_atoms": 0.667, "formation_energy_eV_per_atom": -0.513, "structure_is_from": "the Materials Project"}, {"formula": "ScGe", "space_group": "Cmcm", "share_of_atoms": 0.167, "formation_energy_eV_per_atom": -0.895, "structure_is_from": "the Materials Project"}, {"formula": "Ge", "share_of_atoms": 0.167}], "energy_above_that_mixture_meV_per_atom": 61}, "notes_on_the_results": {"notes": ["No lower state came from starting with parallel or opposed spins."]}, "run_times": {"relaxation_and_ground_state": ["The learned potential PET-MAD, first guess at the structure, which DFT may not use (4 atoms): 15 s on 4 vCPUs (AMD EPYC).", "r²SCAN single point, 10 runs: from 5 s (4 atoms, 490 k-points, light settings) to 10 s (8 atoms, 250 k-points, spin-polarised, light settings) on 4 vCPUs (AMD EPYC), summing to 69 s.", "r²SCAN relaxation (4 atoms, 588 k-points, 5 steps): 10 s on 4 vCPUs (AMD EPYC).", "r²SCAN relaxation (4 atoms, 3,042 k-points, 5 steps): 10 s on 16 vCPUs (AMD EPYC).", "r²SCAN single point with band energies (4 atoms, 588 k-points, bands at 283 k-points): 9 s on 4 vCPUs (AMD EPYC).", "Together these used 9.5 vCPU-minutes."]}}